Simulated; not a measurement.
{"formula": "Bi4MgO8", "space_group": "P-1", "property": "Seebeck coefficient against doping and temperature", "of": {"carriers": "holes"}, "method": {"name": "Boltzmann equation at a constant relaxation time, on HSE06's bands with spin–orbit coupling, as our own script fitted them to its levels and r²SCAN's", "program": "The DFT code and BoltzTraP2 26.3.1", "known_error": "In our only tests with gaps over 1 eV in r²SCAN, on three oxides and TiCoSb, whose gaps reach 2.2 eV, it fell short of all 14 measured coefficients, typically by a third."}, "notes": ["BoltzTraP2 interpolated the bands from 586 k-points that symmetry leaves distinct, and misses further points near the edges by about 1 meV.", "Each mass is that of one parabolic band with as many holes and the same conductivity or Seebeck coefficient.", "The values without an axis are for grains of all orientations side by side. In so low a symmetry the axes are the conductivity's principal ones, which are found anew at each doping and temperature.", "While one sign of carrier conducts, the coefficient depends on how the relaxation time changes with energy, and not on its length. The second set of values has scattering in proportion to the density of states, which in doped crystals missed measurements by more, nearly always falling short, and sometimes had the wrong sign.", "The highest power factor is sought among the dopings of 10¹⁷ to 10²¹ per cm³ that give the coefficient the carriers' own sign, and leave the Fermi level within 0.5 eV of the gap.", "Doping only moves the Fermi level in the static crystal's bands, which is crude at 10²¹ per cm³. Phonon drag and polarons are left out, and whether the crystal can be so doped or so heated isn't calculated."], "caution": "Some of these results are doubtful; see the notes after them.", "structure": {"cell": {"a": 6.262, "b": 6.27, "c": 6.454, "alpha": 110.5, "beta": 111.82, "gamma": 104.56}, "sites": [["Bi", "1a", 0, 0, 0], ["Bi", "1f", 0.5, 0, 0.5], ["Bi", "2i", 0.2978, 0.4944, 0.7212], ["Mg", "1c", 0, 0.5, 0], ["O", "2i", 0.0048, 0.6644, 0.7684], ["O", "2i", 0.0466, 0.8475, 0.2528], ["O", "2i", 0.3984, 0.6381, 0.1327], ["O", "2i", 0.4153, 0.1889, 0.2351]], "relaxed_in": "r²SCAN", "starting_structure": "a calculated one from the Materials Project"}, "values": {"net_doping_per_cm3": [1e+18, 1e+19, 1e+20, 1e+21], "seebeck_coefficient_microvolt_per_K": {"300 K": [614, 417, 231, 92], "600 K": [719, 521, 326, 144], "900 K": [763, 566, 368, 175]}, "seebeck_coefficient_with_scattering_by_density_of_states_microvolt_per_K": {"300 K": [527, 330, 148, 48], "600 K": [644, 446, 253, 99], "900 K": [707, 510, 314, 137]}, "seebeck_coefficient_by_axis_microvolt_per_K": {"best conducting": {"300 K": [621, 424, 239, 95], "600 K": [724, 525, 329, 143], "900 K": [762, 564, 366, 171]}, "second": {"300 K": [595, 398, 210, 102], "600 K": [717, 519, 328, 162], "900 K": [780, 583, 385, 194]}, "third": {"300 K": [627, 430, 245, 74], "600 K": [714, 516, 316, 122], "900 K": [743, 546, 348, 156]}}, "conductivity_over_relaxation_time_1e18_per_ohm_m_s": {"300 K": [0.018, 0.18, 1.7, 14], "600 K": [0.014, 0.14, 1.4, 12], "900 K": [0.012, 0.12, 1.2, 10]}, "conductivity_over_relaxation_time_by_axis_1e18_per_ohm_m_s": {"best conducting": {"300 K": [0.024, 0.24, 2.4, 21], "600 K": [0.02, 0.2, 2.0, 18], "900 K": [0.017, 0.17, 1.7, 15]}, "second": {"300 K": [0.018, 0.18, 1.6, 11], "600 K": [0.012, 0.12, 1.2, 11], "900 K": [0.01, 0.1, 1.0, 9.8]}, "third": {"300 K": [0.012, 0.12, 1.2, 9.7], "600 K": [0.01, 0.1, 1.0, 7.9], "900 K": [0.0079, 0.079, 0.77, 6.4]}}, "undoped_seebeck_coefficient_microvolt_per_K": {"900 K": -458}, "undoped_seebeck_coefficient_with_scattering_by_density_of_states_microvolt_per_K": {"900 K": -796}, "undoped_seebeck_coefficient_by_axis_microvolt_per_K": {"best conducting": {"900 K": -791}, "second": {"900 K": -448}, "third": {"900 K": 612}}, "undoped_conductivity_over_relaxation_time_1e18_per_ohm_m_s": {"900 K": 0.00036}, "undoped_conductivity_over_relaxation_time_by_axis_1e18_per_ohm_m_s": {"best conducting": {"900 K": 0.00058}, "second": {"900 K": 0.00033}, "third": {"900 K": 0.00018}}, "undoped_carriers_of_each_sign_per_cm3": {"900 K": 8500000000000000.0}, "fermi_level_below_the_valence_band_top_eV": {"300 K": [-0.12, -0.06, 0.01, 0.11], "600 K": [-0.3, -0.18, -0.06, 0.09], "900 K": [-0.51, -0.33, -0.15, 0.05]}, "conductivity_mass_in_electron_masses": {"300 K": [1.6, 1.6, 1.6, 2.0], "600 K": [2.0, 2.0, 2.0, 2.3], "900 K": [2.4, 2.4, 2.4, 2.7]}, "seebeck_mass_in_electron_masses": {"300 K": [2.5, 2.6, 2.7, 3.3], "600 K": [2.9, 2.9, 2.9, 2.9], "900 K": [2.7, 2.7, 2.7, 2.6]}, "highest_power_factor_over_relaxation_time_1e10_W_per_m_K2_s": {"300 K": 13, "600 K": 26, "900 K": 32}, "doping_at_that_power_factor_per_cm3": {"300 K": 5e+20, "600 K": 7e+20, "900 K": 9e+20}, "seebeck_coefficient_at_that_power_factor_microvolt_per_K": {"300 K": 125, "600 K": 167, "900 K": 181}, "gap_of_these_bands_eV": 1.68}, "ground_state": {"method": "r²SCAN", "program": "dft", "energy_above_hull_meV_per_atom": 89, "magnetic_order": "none"}, "notes_on_the_results": {"notes": ["The bands are r²SCAN's, corrected by a fit to HSE06's own levels at 44 k-points. Near the edges the fit misses a point that is left out of it by about 5 meV, on average.", "The bands have a gap of 1.68 eV, against a gap of 1.09 eV in r²SCAN with spin–orbit coupling.", "Within 0.3 eV of their top, the valence bands have maxima at a point near k = (0.19, −0.62, 0.17) (2 valleys). Here k is in the reciprocal axes of the conventional cell. Valleys with a barrier of under 15 meV between them count as one.", "The undoped values hang on the gap, and the coefficient above all on the assumption that electrons and holes have the same relaxation time. At 900 K they hold only for a perfect crystal, since a real one's defects can outnumber so few carriers. At 900 K the coefficient can be tens of μV/K off, since the sums count no state over 18 kT from the Fermi level. At 300 and 600 K the gap is too wide for the sums to give them.", "The remaining notes are on the crystal's structure and ground state.", "Learned potentials relaxed some other structures of this formula and put them higher, and DFT didn't calculate them, so one may still be lower.", "At its size, the gap in r²SCAN is typically 20 to 40% too narrow, by our tests, and can be under half the real one."]}, "run_times": {"this_property": ["r²SCAN+SOC single point with band energies, 9 runs (13 atoms, 4×4×4 k-mesh): from 26 s (bands at 31 k-points) to 62 s (bands at 103 k-points) on 16 vCPUs, summing to 6.2 min.", "Gaussian-process model of a hybrid's correction to the bands, 3 runs: 2 s each on 4 vCPUs (AMD EPYC), summing to 6 s.", "HSE06+SOC single point with band energies, 2 runs (13 atoms, 3×3×3 k-mesh, light settings): 2.5 min (bands at 18 k-points) and 2.5 min (bands at 12 k-points) on 16 vCPUs (Intel Xeon).", "BoltzTraP2, band interpolation and Boltzmann transport (13 atoms, 5 bands, 586 irreducible k-points): 9 s on 4 vCPUs (AMD EPYC).", "BoltzTraP2, band interpolation and search for valleys (13 atoms, 5 bands, 586 irreducible k-points): 6 s on 4 vCPUs (AMD EPYC).", "Together these used 3.0 vCPU-hours."]}}